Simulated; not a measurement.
{"subject": "A step of wet etching: the Si–H bond of Si(OSiH₃)₃–H, attacked in water by H₂SO₅, as an oxidant, with 3 further water molecules", "context": "The cluster is a free molecule that stands for one site of silicon's native oxide, with no lattice to hold it. The etchant is met in sulfuric acid with H₂O₂. Clusters and etchants are crossed systematically, so this needn't be a workable etch, and one step's rate isn't a film's etch rate.", "cluster_smiles": "[SiH3]O[Si:1](O[SiH3])(O[SiH3])[H:2]", "etchant_smiles": "[OH:3][O:4]S(O)(=O)=O", "numbered_atoms": "1 is the centre, 2 leaves it, and 3 or an atom like it attacks, and parts from 4. Protons on N, O, S and halogens are free to move, so the names are of the starting forms.", "total_charge": 0, "method": {"search": "A learned potential (OrbMol-v2), with a correction for the solvent that we fitted to DFT, searched at random for the complexes, intermediates and saddles, with protons passing directly or by way of the other molecules. It kept only paths on which the named etchant breaks the named bond, though a water may bind the centre too, and which leave the cluster's other bonds whole. So an attack by another of the molecules, on another bond or on a capping group may be faster. Most of that search ran on a quicker network that we taught to copy the potential, which then refined the lowest. All structures are closed shells, so no path by way of radicals, or of the solid's own electrons and holes, was searched.", "structures_and_vibrations": "B3LYP-D4 in PySCF, in a C-PCM continuum of water with SMD's radii (but at least 2 Å for metals), then converged the lowest candidates, followed each saddle downhill to both its ends by relaxations in short steps, and gave the vibrations, by differences of its forces. Its basis is def2-SVP on H to F, and def2-TZVP on heavier atoms without the main groups' f functions, with diffuse functions on N, chalcogens and halogens. Every structure, vibration and energy here is from DFT or beyond. ", "energies": "Final energies are single points by PySCF, in the def2-TZVPD basis with density fitting, in SMD's continuum of water at 25 °C, with SMD18's radii for Br and I and at least 2 Å for each metal. Elements past Kr have def2's scalar-relativistic core potentials, and there is no other relativity, no spin–orbit coupling and no counterpoise correction. The second continuum is C-PCM, with 1.2 times the van der Waals radii (1.32 Å for H, and at least 2.4 Å for metals) and no surface tensions. The values in a vacuum are on the same structures. There most ions with two or more negative charges don't bind their last electrons, which only the basis holds in. CCSD(T) is a composite estimate of its basis limit in a vacuum, with ωB97M-V's solvation energy added: Hartree–Fock in quadruple zeta, MP2's correlation extrapolated from triple and quadruple zeta (both by PySCF), and Psi4's DLPNO-CCSD(T) less its local MP2 in triple zeta, with its normal cut-offs, but for a tight one on pairs and looser ones on triples. The bases are jun-cc-pV(n+d)Z for H, B to F and Al to Cl, cc-pwCVnZ for the d block, and aug-cc-pwCVnZ less its highest diffuse shell for the heavier p block, with core potentials from Cu on. The d block's outer cores and the heavier p block's d shells are correlated, and other cores are frozen. On 14 small reactions of ours, the local approximation was 0.014 eV (0.6% of their mean size) from canonical CCSD(T) on average, and at most 0.04 eV (3%), and bound every complex a little too weakly.", "charges_and_bond_orders": "Charges, Wiberg's bond orders (both in intrinsic atomic orbitals) and frontier levels are ωB97M-V's in SMD. Atoms are numbered by their lines in that point's own structure, and angles are in degrees.", "free_energies": "A free energy adds to each method's energy the zero-point and thermal terms of a rigid rotor and harmonic oscillator, with Grimme's free-rotor entropy for soft modes, at 1 mol/L. Each state is the lowest arrangement that was found for it, with no symmetry number or entropy of conformers, so values are for one bond. Changes of conformer and of hydrogen bonds, the moves of protons away from an intermediate's centre or within the reactants' and products' complexes, and a metal's uptake of water are all taken to be fast.", "barriers_and_rates": "The barrier is the largest rise in free energy along the path, from the separate reactants, their complex, or any intermediate that is reached before that rise's top. B3LYP-D4, with estimated thermal terms, judges which minima off the path are so reached. But where such a minimum seemed deep enough to raise the barrier, and its way in lay within about 30 kJ/mol of that top, ωB97M-V at 25 °C settles it for all methods. Every method's barrier is along the path that is lowest by ωB97M-V, which needn't be its own lowest. Rates are Eyring's, with no tunnelling or recrossing. The continuum is that of pure water at 25 °C at every temperature, which is a rough stand-in for a hot or concentrated bath, and its own entropy is counted in the energy. Bringing molecules together costs a gas's entropy here, so a barrier from the separate reactants probably grows too fast with temperature, by roughly 15 kJ/mol in 100 K, and these rates give no reliable activation energy."}, "known_errors": "These calculations missed their check against measurements, in every method. On 31 measured rates of molecules in water, ωB97M-V's barriers are 13 kJ/mol (17%) off on average, which is over a hundredfold in rate. It orders 49 of 53 clearly different pairs of molecules' rates rightly, but its differences are about as far off as the measured ones are large. Against 19 etch rates of Si, Ge and their compounds, each taken as one site's barrier, it's 27 kJ/mol (30%) off, and orders only 16 of 21 clear pairs rightly, so it doesn't predict selectivities. Its 22 activation energies are 30 kJ/mol (51%) too low on average. No molecule tested an oxidation, fluoride's attack on Si, or any bond of Si or Ge but Si–O, and nothing tested HfO₂, ZrO₂, a low-k film or any III–V compound but AlN. For Si–Si and Si–H bonds, ωB97M-V's barriers are 4 kJ/mol (5%) off on average against five etch rates of silicon, in baths with no oxidant. In our oxidations by peroxides, ωB97M-V is on average 14 kJ/mol (about 12% of the barrier) above CCSD(T) at 100 highest saddles whose O–O is over 1.7 Å, by up to 49, but on average level with it at 292 shorter ones. So a barrier with a long O–O is probably too high, and its choice between two mechanisms with unlike O–O lengths is unreliable. The products' complex is the lowest oxidised form that was found, which may lie further steps beyond the last saddle. In our own tests, three new searches in place of the one, with an earlier and less thorough way of following them up, moved 102 barriers by 4 kJ/mol (6%) on average, 13 of them by over 10, and by at most 26. Converging and vibrating the structures again in a triple-zeta basis on every atom moved 21 smaller cases' barriers by 1.2 kJ/mol (1.4%) on average, and by at most 4. The forces leave out the grid's response. Adding it, on a finer grid, moved 34 structures' free energies by 0.3 kJ/mol on average (0.4% of a typical barrier), and by at most 3.", "separate_reactants": {"about": "The zero of every level is the cluster alone at 1 mol/L, and the etchant together with its waters at 1 mol/L, each in the continuum. That leaves out the coming together of HSO₅⁻ and H₃O⁺ from a dilute bath, whose free energy is +20 kJ/mol by ωB97M-V at 1 mol/L, from three waters round each.", "cluster": {"centre": "Si3", "centre's_charge": 1.69, "centre's_neighbours": [{"atoms": "Si3–H11", "group": "H, which leaves", "length_ang": 1.463, "bond_order": 0.85, "charge": -0.19}, {"atoms": "Si3–O2", "group": "O(Si)", "length_ang": 1.627, "bond_order": 0.73, "charge": -1.02, "hydrogen_bonds_accepted": 0, "angle_from_the_leaving_atom": 109}, {"atoms": "Si3–O4", "group": "O(Si)", "length_ang": 1.628, "bond_order": 0.73, "charge": -1.02, "hydrogen_bonds_accepted": 0, "angle_from_the_leaving_atom": 109}, {"atoms": "Si3–O6", "group": "O(Si)", "length_ang": 1.628, "bond_order": 0.73, "charge": -1.02, "hydrogen_bonds_accepted": 0, "angle_from_the_leaving_atom": 109}], "highest_filled_eV": -10.949, "lowest_empty_eV": 0.882}, "etchant_with_its_waters": {"molecules": "HSO₅⁻ + H₃O⁺ + 2 H₂O", "highest_filled_eV": -10.793}}, "mechanism": "oxidation in several steps", "lowest_path_found": [{"point": "the reactants' complex", "molecules": "Si₄H₁₀O₃ + HSO₅⁻ + H₃O⁺ + 2 H₂O", "free_energy_at_25_C_kJ_per_mol": {"ωB97M-V": 34.9, "PBE0-D3(BJ)": 29.3, "r²SCAN-D4": 30.9, "LC-ωPBE-D3(BJ)": 31.0, "ωB97M-V in C-PCM": 40.9}, "energy_without_thermal_terms_by_ωB97M-V_kJ_per_mol": -30.5, "centre": "Si3", "centre's_charge": 1.69, "centre's_neighbours": [{"atoms": "Si3–H8", "group": "H, which leaves", "length_ang": 1.466, "bond_order": 0.84, "charge": -0.19}, {"atoms": "Si3–O2", "group": "O(Si)", "length_ang": 1.643, "bond_order": 0.7, "charge": -1.0, "hydrogen_bonds_accepted": 1, "angle_from_the_leaving_atom": 110}, {"atoms": "Si3–O4", "group": "O(Si)", "length_ang": 1.608, "bond_order": 0.77, "charge": -1.0, "hydrogen_bonds_accepted": 0, "angle_from_the_leaving_atom": 111}, {"atoms": "Si3–O6", "group": "O(Si)", "length_ang": 1.643, "bond_order": 0.71, "charge": -1.0, "hydrogen_bonds_accepted": 1, "angle_from_the_leaving_atom": 110}]}, {"point": "saddle 1", "what": "Between the two ends of its descents, Si3–O9 forms, H31 moves from O9 to O16 and H34 moves from O17 to O6.", "unstable_mode_per_cm": "340i", "that_mode_mostly_changes": ["O17–H34", "O6–H34"], "free_energy_at_25_C_kJ_per_mol": {"ωB97M-V": 89.7, "PBE0-D3(BJ)": 90.4, "r²SCAN-D4": 86.3, "LC-ωPBE-D3(BJ)": 86.3, "ωB97M-V in C-PCM": 92.6}, "energy_without_thermal_terms_by_ωB97M-V_kJ_per_mol": 40.3, "centre": "Si3", "centre's_charge": 1.64, "centre's_neighbours": [{"atoms": "Si3–H8", "group": "H, which leaves", "length_ang": 1.456, "bond_order": 0.85, "charge": -0.18}, {"atoms": "Si3–O2", "group": "O(Si)", "length_ang": 1.621, "bond_order": 0.74, "charge": -1.01, "hydrogen_bonds_accepted": 0, "angle_from_the_leaving_atom": 117}, {"atoms": "Si3–O4", "group": "O(Si)", "length_ang": 1.618, "bond_order": 0.74, "charge": -1.0, "hydrogen_bonds_accepted": 0, "angle_from_the_leaving_atom": 120}, {"atoms": "Si3–O6", "group": "OH(Si)", "length_ang": 1.768, "bond_order": 0.51, "charge": -0.89, "hydrogen_bonds_accepted": 0, "angle_from_the_leaving_atom": 99}, {"atoms": "Si3–O9", "group": "OH(O)", "length_ang": 2.236, "bond_order": 0.22, "charge": -0.38, "hydrogen_bonds_accepted": 0, "angle_from_the_leaving_atom": 80}], "other_changing_bonds": [{"atoms": "O6–H34", "length_ang": 1.171, "bond_order": 0.44}, {"atoms": "O9–H31", "length_ang": 1.041, "bond_order": 0.63}, {"atoms": "O16–H31", "length_ang": 1.494, "bond_order": 0.21}, {"atoms": "O17–H34", "length_ang": 1.246, "bond_order": 0.38}], "other_imaginary_modes_counted_as_real_per_cm": ["115i"]}, {"point": "intermediate 1", "what": "an adduct", "molecules": "Si₄H₁₁SO₈⁻ + H₃O⁺ + 2 H₂O", "free_energy_at_25_C_kJ_per_mol": {"ωB97M-V": 82.4, "PBE0-D3(BJ)": 83.1, "r²SCAN-D4": 78.3, "LC-ωPBE-D3(BJ)": 79.4, "ωB97M-V in C-PCM": 89.6}, "energy_without_thermal_terms_by_ωB97M-V_kJ_per_mol": 21.8, "centre": "Si3", "centre's_charge": 1.63, "centre's_neighbours": [{"atoms": "Si3–H8", "group": "H, which leaves", "length_ang": 1.461, "bond_order": 0.84, "charge": -0.2}, {"atoms": "Si3–O2", "group": "O(Si)", "length_ang": 1.637, "bond_order": 0.72, "charge": -1.01, "hydrogen_bonds_accepted": 0, "angle_from_the_leaving_atom": 121}, {"atoms": "Si3–O4", "group": "O(Si)", "length_ang": 1.639, "bond_order": 0.7, "charge": -1.01, "hydrogen_bonds_accepted": 0, "angle_from_the_leaving_atom": 119}, {"atoms": "Si3–O6", "group": "OH(Si)", "length_ang": 1.999, "bond_order": 0.33, "charge": -0.84, "hydrogen_bonds_accepted": 0, "angle_from_the_leaving_atom": 86}, {"atoms": "Si3–O9", "group": "O(O)", "length_ang": 1.808, "bond_order": 0.48, "charge": -0.49, "hydrogen_bonds_accepted": 1, "angle_from_the_leaving_atom": 95}]}, {"point": "saddle 2", "what": "Between the two ends of its descents, H8–O9 forms, Si3–H8 breaks, O9–O10 breaks, H27 moves from O4 to O16 and H31 moves from O16 to O13.", "unstable_mode_per_cm": "473i", "that_mode_mostly_changes": ["H8–O9", "O9–O10"], "free_energy_at_25_C_kJ_per_mol": {"ωB97M-V": 126.8, "PBE0-D3(BJ)": 108.2, "r²SCAN-D4": 81.3, "LC-ωPBE-D3(BJ)": 135.7, "ωB97M-V in C-PCM": 135.1}, "energy_without_thermal_terms_by_ωB97M-V_kJ_per_mol": 62.6, "centre": "Si3", "centre's_charge": 1.66, "centre's_neighbours": [{"atoms": "Si3–H8", "group": "H, which leaves", "length_ang": 1.553, "bond_order": 0.6, "charge": -0.2}, {"atoms": "Si3–O2", "group": "O(Si)", "length_ang": 1.661, "bond_order": 0.67, "charge": -1.01, "hydrogen_bonds_accepted": 0, "angle_from_the_leaving_atom": 95}, {"atoms": "Si3–O4", "group": "O(Si)", "length_ang": 1.739, "bond_order": 0.55, "charge": -0.96, "hydrogen_bonds_accepted": 1, "angle_from_the_leaving_atom": 164}, {"atoms": "Si3–O6", "group": "O(Si)", "length_ang": 1.687, "bond_order": 0.62, "charge": -1.0, "hydrogen_bonds_accepted": 1, "angle_from_the_leaving_atom": 94}, {"atoms": "Si3–O9", "group": "O(O)", "length_ang": 1.713, "bond_order": 0.66, "charge": -0.53, "hydrogen_bonds_accepted": 0, "angle_from_the_leaving_atom": 68}], "other_changing_bonds": [{"atoms": "O4–H27", "length_ang": 1.45, "bond_order": 0.22}, {"atoms": "H8–O9", "length_ang": 1.828, "bond_order": 0.15}, {"atoms": "O9–O10", "length_ang": 1.625, "bond_order": 0.75}, {"atoms": "O13–H31", "length_ang": 1.565, "bond_order": 0.16}, {"atoms": "O16–H27", "length_ang": 1.056, "bond_order": 0.6}, {"atoms": "O16–H31", "length_ang": 1.021, "bond_order": 0.65}], "other_imaginary_modes_counted_as_real_per_cm": ["16i"]}, {"point": "the products' complex", "molecules": "Si₄H₉SO₇⁻ + H₃O⁺ + 3 H₂O", "free_energy_at_25_C_kJ_per_mol": {"ωB97M-V": -433.9, "PBE0-D3(BJ)": -431.5, "r²SCAN-D4": -426.4, "LC-ωPBE-D3(BJ)": -442.9, "ωB97M-V in C-PCM": -434.4}, "energy_without_thermal_terms_by_ωB97M-V_kJ_per_mol": -503.5, "centre": "Si3", "centre's_charge": 1.93, "centre's_neighbours": [{"atoms": "Si3–H8", "group": "H(O), which leaves", "length_ang": 2.927, "bond_order": 0, "charge": 0.4}, {"atoms": "Si3–O2", "group": "O(Si)", "length_ang": 1.622, "bond_order": 0.73, "charge": -1.0, "hydrogen_bonds_accepted": 0}, {"atoms": "Si3–O4", "group": "O(Si)", "length_ang": 1.605, "bond_order": 0.76, "charge": -1.01, "hydrogen_bonds_accepted": 0}, {"atoms": "Si3–O6", "group": "O(Si)", "length_ang": 1.608, "bond_order": 0.75, "charge": -1.01, "hydrogen_bonds_accepted": 0}, {"atoms": "Si3–O14", "group": "O(S)", "length_ang": 1.66, "bond_order": 0.67, "charge": -0.95, "hydrogen_bonds_accepted": 0}]}], "barrier": {"at_25_C_kJ_per_mol": {"ωB97M-V": 126.8, "PBE0-D3(BJ)": 108.2, "r²SCAN-D4": 86.3, "LC-ωPBE-D3(BJ)": 135.7, "ωB97M-V in C-PCM": 135.1}, "range_over_the_methods_kJ_per_mol": 49.4, "that_range_as_percent_of_ωB97M-V's_barrier": 39, "by_ωB97M-V_it_runs": "from the separate reactants to saddle 2", "its_parts_by_ωB97M-V_kJ_per_mol": {"energy_in_a_vacuum": 29.5, "the_continuum": 33.0, "zero_point_energy": 3.5, "thermal_enthalpy": -3.8, "minus_T_times_entropy": 64.6}, "the_same_rise_by_the_structures'_B3LYP-D4_kJ_per_mol": 104.5}, "rates": [{"celsius": 25, "barrier_by_ωB97M-V_kJ_per_mol": 126.8, "log10_of_the_rate_per_second_with_1_mol_per_L_of_etchant_with_its_parts_together": {"ωB97M-V": -9.4, "PBE0-D3(BJ)": -6.2, "r²SCAN-D4": -2.3, "LC-ωPBE-D3(BJ)": -11.0, "ωB97M-V in C-PCM": -10.9}}, {"celsius": 80, "barrier_by_ωB97M-V_kJ_per_mol": 138.4, "log10_of_the_rate_per_second_with_1_mol_per_L_of_etchant_with_its_parts_together": {"ωB97M-V": -7.6, "PBE0-D3(BJ)": -4.8, "r²SCAN-D4": -1.4, "LC-ωPBE-D3(BJ)": -8.9, "ωB97M-V in C-PCM": -8.8}}, {"celsius": 130, "barrier_by_ωB97M-V_kJ_per_mol": 148.9, "log10_of_the_rate_per_second_with_1_mol_per_L_of_etchant_with_its_parts_together": {"ωB97M-V": -6.4, "PBE0-D3(BJ)": -4.0, "r²SCAN-D4": -0.8, "LC-ωPBE-D3(BJ)": -7.5, "ωB97M-V in C-PCM": -7.4}}], "net_reaction": {"about": "That bond's reaction with the neutral reagent, between separate molecules in the continuum with no explicit water, each at 1 mol/L but for water, which is pure. The path's own products may differ from these, as by taking up water. Against eight measured equilibria, ωB97M-V's net reactions are 28 kJ/mol (109%) too favourable for the four in which HF replaces a borate's OH, and 6 (47%) off on average for the rest.", "smiles": "O=S(=O)(O)OO + [SiH3]O[SiH](O[SiH3])O[SiH3] >> O=S(=O)(O)O + O[Si](O[SiH3])(O[SiH3])O[SiH3]", "free_energy_at_25_C_kJ_per_mol": {"ωB97M-V": -465.0, "PBE0-D3(BJ)": -458.7, "r²SCAN-D4": -455.8, "LC-ωPBE-D3(BJ)": -469.3, "CCSD(T)": -474.5, "ωB97M-V in C-PCM": -462.1}, "energy_without_thermal_terms_by_ωB97M-V_kJ_per_mol": -472.8}, "other_saddles_or_held_points": {"about": "These are the structures' own B3LYP-D4 energies, with no thermal terms, above the reactants' complex. None is on the paths above.", "list": [{"between": ["the reactants' complex", "the products' complex"], "is_a_saddle": true, "energy_kJ_per_mol": 110.3, "changing_bonds_ang": ["Si–H 1.57", "Si–O 2.73", "H–O 1.39", "O–O 1.79", "O–H 1.09", "O–H 1.38"]}]}, "starts_in_the_search": 7403, "doubts": ["Some of these results are doubtful; see the notes after them."], "series": ["Si–H, with SiH₃ or OSiH₃ on the centre, in which what changes is the number of OSiH₃ groups on the centre", "Si(OSiH₃)₃–H with each etchant"], "structures_ang": {"the separate cluster": ["Si 1.276 -0.475 -2.249", "O 0.045 0.480 -1.705", "Si -1.075 0.769 -0.561", "O -0.399 1.595 0.669", "Si 0.950 1.862 1.581", "O -1.669 -0.642 -0.009", "Si -1.509 -1.902 1.044", "H 1.302 -1.741 -1.478", "H 2.558 0.246 -2.074", "H 1.051 -0.760 -3.684", "H -2.163 1.560 -1.137", "H 2.108 1.162 0.973", "H 0.714 1.347 2.949", "H 1.207 3.319 1.628", "H -1.102 -3.111 0.291", "H -2.815 -2.134 1.702", "H -0.480 -1.574 2.061"], "the reactants' complex": ["Si -0.447 1.184 2.934", "O 0.418 1.312 1.506", "Si 0.226 2.133 0.096", "O -1.343 2.407 -0.126", "Si -2.876 2.409 -0.728", "O 0.798 1.175 -1.111", "Si 2.207 1.024 -2.008", "H 0.987 3.385 0.136", "O 2.574 -0.419 1.526", "O 2.138 -1.410 0.583", "S 1.318 -2.630 1.371", "O 2.220 -3.160 2.367", "O 1.069 -3.499 0.232", "O 0.128 -2.001 1.928", "O -2.081 -1.452 0.395", "O 0.395 -2.810 -2.352", "O -1.016 -0.797 -1.786", "H 0.417 0.474 3.896", "H -1.705 0.447 2.692", "H -0.753 2.550 3.418", "H -2.831 2.174 -2.189", "H -3.648 1.334 -0.064", "H -3.485 3.727 -0.440", "H 3.373 1.166 -1.111", "H 2.166 -0.314 -2.631", "H 2.226 2.082 -3.043", "H 1.826 0.229 1.511", "H -0.440 -1.623 -2.063", "H 1.197 -2.529 -2.822", "H -1.323 -1.641 0.997", "H 0.701 -3.095 -1.461", "H -1.487 -1.043 -0.881", "H -0.378 -0.070 -1.579", "H -2.570 -0.722 0.808"], "saddle 1": ["Si 2.970 -0.664 0.238", "O 1.569 -0.286 -0.547", "Si 0.356 0.775 -0.724", "O -0.346 1.360 0.612", "Si -1.326 1.359 1.938", "O 1.312 2.226 -1.047", "Si 1.305 3.670 -0.146", "H -0.398 0.729 -1.968", "O -0.811 -1.107 -0.415", "O -2.192 -0.841 -0.132", "S -3.171 -1.680 -1.206", "O -2.791 -1.229 -2.528", "O -2.889 -3.088 -0.965", "O -4.455 -1.218 -0.722", "O -2.245 -4.186 1.515", "O -0.095 -2.555 1.538", "O 2.874 2.082 -2.885", "H 4.040 0.270 -0.186", "H 2.765 -0.556 1.702", "H 3.332 -2.050 -0.129", "H -0.808 2.402 2.852", "H -2.711 1.690 1.538", "H -1.278 0.040 2.607", "H 2.252 4.549 -0.862", "H 1.772 3.390 1.226", "H -0.058 4.234 -0.150", "H -0.863 -3.177 1.657", "H -2.927 -3.985 2.174", "H -2.595 -3.829 0.669", "H 3.515 1.365 -2.727", "H -0.509 -1.693 0.391", "H -0.072 -2.010 2.340", "H 2.416 1.860 -3.715", "H 2.062 2.149 -1.942"], "intermediate 1": ["Si 3.210 -0.338 0.051", "O 1.616 -0.460 -0.350", "Si 0.252 0.426 -0.540", "O -0.311 1.268 0.749", "Si -1.371 1.353 2.006", "O 1.374 2.046 -0.874", "Si 1.389 3.446 0.071", "H -0.316 0.673 -1.863", "O -0.694 -1.088 -0.255", "O -2.101 -0.760 -0.240", "S -2.914 -1.621 -1.418", "O -2.334 -1.237 -2.687", "O -2.702 -3.026 -1.087", "O -4.250 -1.128 -1.156", "O -2.407 -4.041 1.414", "O -0.396 -2.625 1.753", "O 2.587 2.023 -3.136", "H 3.991 0.159 -1.107", "H 3.385 0.582 1.199", "H 3.677 -1.694 0.419", "H -0.842 2.365 2.949", "H -2.705 1.777 1.522", "H -1.474 0.044 2.693", "H 2.370 4.341 -0.584", "H 1.831 3.110 1.438", "H 0.053 4.076 0.079", "H -1.264 -3.247 1.691", "H -3.145 -3.810 2.002", "H -2.664 -3.714 0.516", "H 3.248 1.311 -3.137", "H -0.464 -1.973 0.956", "H -0.459 -2.094 2.567", "H 1.977 1.800 -3.858", "H 1.853 2.055 -1.778"], "saddle 2": ["Si 1.803 2.176 2.866", "O 0.944 1.829 1.503", "Si 0.354 0.496 0.706", "O -0.551 1.477 -0.408", "Si -0.944 3.089 -0.225", "O 1.417 -0.126 -0.447", "Si 2.483 0.601 -1.499", "H 0.768 -0.516 1.810", "O -0.939 -0.535 1.153", "O -2.413 -0.404 0.482", "S -2.777 -1.793 -0.198", "O -4.157 -1.604 -0.586", "O -1.870 -1.910 -1.381", "O -2.528 -2.867 0.747", "O 0.092 -3.839 1.142", "O -1.360 0.353 -2.494", "O 0.647 -2.626 -0.983", "H 3.196 1.683 2.735", "H 1.808 3.648 3.023", "H 1.174 1.547 4.053", "H 0.244 3.955 -0.388", "H -1.911 3.378 -1.310", "H -1.584 3.330 1.087", "H 3.451 -0.436 -1.919", "H 3.176 1.715 -0.811", "H 1.755 1.121 -2.682", "H -0.990 0.863 -1.647", "H 0.507 -3.442 1.925", "H -0.849 -3.553 1.172", "H 0.541 -3.153 -0.078", "H -1.583 -0.589 -2.170", "H -0.649 0.287 -3.158", "H -0.303 -2.423 -1.250", "H 1.049 -1.731 -0.770"], "the products' complex": ["Si 0.063 0.721 3.305", "O 0.417 -0.165 1.932", "Si -0.449 -0.899 0.774", "O -0.214 -2.486 0.814", "Si -0.076 -3.886 -0.061", "O -1.998 -0.507 0.952", "Si -3.576 -0.866 0.598", "H 2.176 0.283 1.304", "O 2.951 0.756 0.942", "O -1.331 0.948 -2.128", "S -0.607 -0.316 -2.076", "O -1.463 -1.488 -2.037", "O 0.483 -0.399 -3.038", "O 0.147 -0.291 -0.651", "O 2.227 1.749 -3.033", "O 2.023 2.589 -0.621", "O -0.510 2.901 -0.334", "H 1.357 1.026 3.949", "H -0.632 1.966 2.906", "H -0.797 -0.087 4.198", "H -1.417 -4.338 -0.491", "H 0.794 -3.654 -1.236", "H 0.536 -4.893 0.834", "H -4.375 -0.563 1.806", "H -4.024 -0.022 -0.530", "H -3.695 -2.300 0.254", "H 3.448 0.087 0.445", "H 1.016 2.705 -0.448", "H 1.650 0.953 -3.105", "H 3.122 1.444 -3.249", "H 2.129 2.255 -1.590", "H 2.383 1.856 -0.005", "H -0.853 2.699 0.550", "H -0.902 2.225 -0.933"]}, "notes_on_the_results": {"doubts": ["For saddle 1: a further imaginary mode of 115i cm⁻¹ remained, though it was pushed along that mode and relaxed again."]}, "run_times": ["search by a learned potential (OrbMol-v2) plus a model of solvation (34 atoms): 672 s on 32 vCPUs (AMD EPYC).", "convergence of saddles, with the descents to their ends, by B3LYP-D4 in C-PCM water, in PySCF, 4 runs (34 atoms): 988 to 2,092 s each on 16 vCPUs (AMD EPYC, Intel Xeon).", "relaxation of the lowest candidates by B3LYP-D4 in C-PCM water, in PySCF, 3 runs (34 atoms): 1,058 to 1,370 s each on 16 vCPUs (AMD EPYC, Intel Xeon).", "vibrations by B3LYP-D4 in C-PCM water, in PySCF, 10 runs (34 atoms): 500 to 1,587 s each on 32 vCPUs (AMD EPYC, Intel Xeon).", "def2-TZVPD single points in PySCF, in four functionals in SMD water, and in ωB97M-V also in C-PCM and a vacuum, 6 runs (34 atoms): 1,032 to 2,177 s each on 8 vCPUs (AMD EPYC, Intel Xeon).", "search by a learned potential (OrbMol-v2) plus a model of solvation, 3 runs (17 to 18 atoms): 213 to 750 s each on 16 vCPUs (AMD EPYC).", "relaxation of the lowest candidates by B3LYP-D4 in C-PCM water, in PySCF, 3 runs (17 to 18 atoms): 175 to 395 s each on 8 vCPUs (AMD EPYC).", "vibrations by B3LYP-D4 in C-PCM water, in PySCF, 3 runs (17 to 18 atoms): 191 to 315 s each on 16 vCPUs (AMD EPYC).", "search by a learned potential (OrbMol-v2) plus a model of solvation, 2 runs (7 to 8 atoms): 141 to 193 s each on 4 vCPUs (AMD EPYC).", "relaxation of the lowest candidates by B3LYP-D4 in C-PCM water, in PySCF, 2 runs (7 to 8 atoms): 51 to 68 s each on 4 vCPUs (AMD EPYC).", "vibrations by B3LYP-D4 in C-PCM water, in PySCF, 2 runs (7 to 8 atoms): 86 to 151 s each on 4 vCPUs (AMD EPYC).", "def2-TZVPD single points in PySCF, in four functionals in SMD water, and in ωB97M-V also in C-PCM and a vacuum, 5 runs (7 to 18 atoms): 83 to 347 s each on 4 vCPUs (AMD EPYC)."]}